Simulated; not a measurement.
{"formula": "Y4GaN2S", "space_group": "P-6m2", "property": "relaxed structure and formation energy", "method": {"name": "r²SCAN", "program": "dft", "known_error": "On compounds other than oxides and halides in our tests, it missed measured formation enthalpies by 0.06 eV per atom and volumes by 1.6% on average. Its competing phases and elements may have used any of our builds. Put on one zero, their energies agreed within 0.13 meV per atom in nine of ten, but about one magnetic run in fifty ended in another state."}, "notes": ["A learned potential took the relaxation's first steps, and DFT finished it. No distortion of lower symmetry was looked for, except any that an order of spins or orbitals brings, so the crystal may be unstable against one.", "The hull is built from a list of measured and predicted phases of these elements, in the same method. Most of those were relaxed by a learned potential and then loosely by DFT, which in a few left the potential's cell as it was.", "In our tests the cohesive energies of 22 transition metals missed by 0.4 eV per atom on average, and a compound carries its elements' errors in proportion.", "The states at the Fermi level are averaged over about 0.1 eV.", "A label such as Y1 counts that element's sites, in the structure's order.", "Our list of phases has no other structure of this formula, so none was compared."], "structure": {"cell": {"a": 3.582, "c": 13.572}, "sites": [["Y", "2g", 0, 0, 0.3612], ["Y", "2h", "1/3", "2/3", 0.166], ["Ga", "1a", 0, 0, 0], ["N", "2i", "2/3", "1/3", 0.2695], ["S", "1d", "1/3", "2/3", 0.5]], "relaxed_in": "r²SCAN", "before_relaxation": {"source": "a calculated one from the Open Quantum Materials Database", "space_group": "P-6m2", "cell": {"a": 3.573, "c": 13.682}, "sites": [["Y", "2g", 0, 0, 0.362], ["Y", "2h", "1/3", "2/3", 0.1672], ["Ga", "1a", 0, 0, 0], ["N", "2i", "2/3", "1/3", 0.2687], ["S", "1d", "1/3", "2/3", 0.5]]}}, "values": {"formation_energy_eV_per_atom": -1.631, "energy_above_hull_meV_per_atom": 119, "cohesive_energy_eV_per_atom": 5.61, "band_gap_eV": 0.0, "states_at_fermi_level_per_eV_per_atom": 0.38, "unenhanced_sommerfeld_coefficient_mJ_per_K2_per_mol_of_atoms": 0.89, "density_g_per_cm3": 5.35, "volume_Å3_per_atom": 18.85, "magnetic_order": "none", "dimensions_of_bonding": 3, "is_polar": false, "nearest_neighbours_Å": {"Y–N": 2.41, "Y–S": 2.8, "Y–Ga": 3.06}, "neighbours": {"Y1": "3 N at 2.41 Å, 3 S at 2.80 Å and 9 Y (3 at 3.36 and 6 at 3.58 Å) [YN₃S₃ octahedron, angles 80 to 96°]", "Y2": "3 N at 2.50 Å, 3 Ga at 3.06 Å and 9 Y (3 at 3.36 and 6 at 3.58 Å)", "Ga": "6 Y at 3.06 Å [distorted trigonal prism]", "N": "6 Y (3 at 2.41 and 3 at 2.50 Å)", "S": "6 Y at 2.80 Å"}, "shortest_distances_of_other_pairs_Å": {"Ga–Ga": 3.58}, "lowest_mixture_of_other_formulas": [{"formula": "YN", "space_group": "Fm-3m", "share_of_atoms": 0.5, "formation_energy_eV_per_atom": -1.959, "structure_is_from": "the Materials Project"}, {"formula": "Y4GaS3", "space_group": "I4/mmm", "share_of_atoms": 0.333, "formation_energy_eV_per_atom": -1.93, "structure_is_from": "Alexandria"}, {"formula": "YGa", "space_group": "Cmcm", "share_of_atoms": 0.167, "formation_energy_eV_per_atom": -0.764, "structure_is_from": "the Materials Project"}], "energy_above_that_mixture_meV_per_atom": 119}, "notes_on_the_results": {"notes": ["Through its 3 N and 3 S, Y1 shares a face with 1 Y, edges with 9 Y, and corners with 9 Y (Y–N/S–Y 137 to 177°). Through its 3 N, Y2 shares edges with 3 Y, and corners with 9 Y (Y–N–Y 92 to 177°). That count leaves out Ga.", "The formation energy is relative to hcp Y (ferromagnetic in r²SCAN, unlike the real metal; the moments lower that metal by about 40 meV per Y atom), α-Ga, N₂ molecules and orthorhombic S₈.", "No lower state came from starting with parallel or opposed spins. The first, coarse run had moments, which died in the relaxation."]}, "run_times": {"relaxation_and_ground_state": ["The learned potential PET-MAD, first guess at the structure, which DFT may not use (8 atoms): 14 s on 4 vCPUs (AMD EPYC).", "r²SCAN single point, 10 runs (8 atoms): from 6 s (300 k-points, light settings) to 29 s (784 k-points) on 4 vCPUs, summing to 2.3 min.", "r²SCAN single point, 2 runs (16 atoms, spin-polarised, light settings): 9 s (150 k-points) and 13 s (200 k-points) on 16 vCPUs (AMD EPYC).", "r²SCAN relaxation, 3 runs (8 atoms, 5 steps): from 10 s (363 k-points, spin-polarised) to 15 s (784 k-points) on 16 vCPUs, summing to 37 s.", "r²SCAN single point with band energies (8 atoms, 363 k-points, bands at 125 k-points): 15 s on 4 vCPUs (AMD EPYC).", "Together these used 27 vCPU-minutes."]}}